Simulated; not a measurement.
{"formula": "Sr2RhPt3Bi4", "space_group": "P-4m2", "property": "plasma frequency and Fermi velocity", "method": {"name": "r²SCAN+rVV10", "program": "The DFT code and BoltzTraP2 26.3.1", "known_error": "In our tests on 28 metals, its plasma frequencies missed the measured ones by 13% in the median and were mostly too high, most of all in the magnets Fe and FeSn, at 1.7 and 2.6 times the measured."}, "notes": ["BoltzTraP2 interpolated the bands from 544 irreducible k-points. The sums over the Fermi surface are at 300 K, without spin–orbit coupling. The plasma frequency is Drude's, unscreened. All electrons are taken to have one mean free path λ, which isn't calculated. Correlations that make electrons heavier are left out."], "values": {"plasma_frequency_eV": 3.93, "rms_fermi_velocity_1e5_m_per_s": 5.12, "resistivity_times_mean_free_path_1e-16_ohm_m2": 17.5, "lowest_plasma_frequency_eV": 2.3, "highest_plasma_frequency_eV": 4.53, "resistivity_times_mean_free_path_along_best_axis_1e-16_ohm_m2": 13.0, "resistivity_times_mean_free_path_along_worst_axis_1e-16_ohm_m2": 56.4}, "structure": {"cell": {"a": 4.817, "c": 10.756}, "sites": [["Sr", "2g", 0, 0.5, 0.2376], ["Rh", "1a", 0, 0, 0], ["Pt", "1b", 0.5, 0.5, 0], ["Pt", "2g", 0, 0.5, 0.6295], ["Bi", "1c", 0.5, 0.5, 0.5], ["Bi", "1d", 0, 0, 0.5], ["Bi", "2g", 0, 0.5, 0.8796]], "relaxed_in": "r²SCAN+rVV10", "starting_structure": "a calculated one from the Alexandria database"}, "ground_state": {"method": "r²SCAN+rVV10", "program": "dft", "energy_above_hull_meV_per_atom": 72, "magnetic_order": "none"}, "notes_on_the_results": {"notes": ["The plasma frequency is 4.53 eV in the ab plane and 2.30 along c, with a root mean square of 3.93. On their own k-mesh, these sums have 0.56 states per eV and atom at the Fermi level.", "The resistivity times λ is 13.0 × 10⁻¹⁶ Ω m² in the ab plane and 56.4 along c, with a harmonic mean of 17.5."]}, "run_times": {"this_property": ["r²SCAN+rVV10 single point with band energies, 7 runs (10 atoms, 192 k-points): from 14 s (bands at 40 k-points) to 70 s (bands at 320 k-points) on 16 vCPUs (Intel Xeon), summing to 5.5 min.", "BoltzTraP2, band interpolation and Boltzmann transport, 4 runs (10 atoms): from 4 s (5 bands, 40 irreducible k-points) to 5 s (6 bands, 544 irreducible k-points) on 4 vCPUs (Intel Xeon), summing to 18 s.", "Together these used 88 vCPU-minutes."]}}